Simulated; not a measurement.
{"formula": "PbO2", "space_group": "Pbcn", "property": "point defect", "of": {"defect": "interstitial Li"}, "method": {"name": "HSE06 supercell at one k-point, with the atoms held where r²SCAN left them after a search in PBEsol, and corrected for its size", "program": "VASP 6.6.1, with our DFT code for the band gap and the permittivities, and pydefect 0.10.1 for the correction", "known_error": "This sort of defect wasn't checked systematically, but donors' levels deeper than 0.1 eV were 0.3 eV from measured ones on average, and anion vacancies' 0.5 eV; those tests had no host whose gap r²SCAN closes."}, "notes": ["Charges from +1 to −1 were calculated, in a supercell of 48 atoms whose images lie 9.5 Å apart. There, at one mean-value k-point, away from Γ, VASP relaxed eight defect structures with PBEsol, and then, with r²SCAN, the best at each charge that the defect held. A relaxation stops, often at its first step in the second functional, once it is predicted to gain under 4 meV more in the first or 8 meV in the second, and that gain is counted. One that runs out of steps may have up to 50 meV left. The size correction (after Kumagai and Oba) uses a static permittivity of 18 to 23 by axis, from our DFT code's perturbation theory with r²SCAN. That functional gives this crystal next to no gap, so the permittivity is a rough one, from a coarse k-mesh that avoids the points of high symmetry, and with the response to a field in HSE06.", "The values leave out spin–orbit coupling."], "caution": "Some of these results are doubtful; see the notes after them.", "structure": {"cell": {"a": 5.044, "b": 5.949, "c": 5.479}, "sites": [["Pb", "4c", 0, 0.179, 0.25], ["O", "8d", 0.2325, 0.0958, 0.5722]], "relaxed_in": "r²SCAN", "starting_structure": "a measured one from the Crystallography Open Database"}, "values": {"host_band_gap_eV": 0.2, "stable_charges": [1, 0], "further_charges_may_be_stable": true, "transition_levels": [{"charges": "+1/0", "above_valence_band_eV": null, "below_conduction_band_eV": null}]}, "ground_state": {"method": "r²SCAN", "program": "our DFT code", "energy_above_hull_meV_per_atom": 0, "magnetic_order": "none"}, "notes_on_the_results": {"notes": ["VASP then ran HSE06 on two of the defect's structures and on the perfect cell, with the atoms held. Those are the states that were stable in r²SCAN or might become so, and the hybrid hasn't tested any other charge. The valence-band top is the perfect cell's highest level, moved by r²SCAN's step from its k-point to the true top, and the gap of 0.2 eV is HSE06's by our DFT code.", "As the Fermi level rises through the gap, the defect's charge goes from +1 to 0. (+1/0) isn't settled: at a charge of 0, no state was found that holds its electron, but with a calculated band mass of 3.9 free-electron masses that would be bound too tightly for a hydrogen-like model. It isn't known whether the defect can turn negative.", "Counting from the valence-band top, the study from r²SCAN's energies, in the same gap, has (+1/0) not settled.", "At a charge of +1, it has 6 O at 1.95 to 2.18 Å.", "In HSE06 some of the charge is in a band at a charge of 0, so that state is left out.", "These further numbers aren't settled. A state at a charge of 0 isn't counted, since some of the charge is in a band. If it is counted, then by HSE06's own states, at +1 and 0, (+1/0) lies 1.66 eV inside the conduction band. The energy of so spread an electron depends on the cell. At its one k-point, the perfect crystal's lowest empty level lies 1.94 eV above the conduction-band bottom, and the electron gains up to 0.20 eV by exchange with itself.", "With so narrow a gap in r²SCAN the bands are far from parabolic, so the band mass is rough, and so is a shallow level's depth. Only the nearest neighbours are listed, so longer bonds may be left out.", "In r²SCAN the crystal's bands meet or nearly do, so its step to the valence-band top is rough.", "Another form of this crystal is 2 meV per atom lower, so this one may be unstable to a distortion that this supercell can't hold.", "The remaining notes are on the crystal's structure and ground state.", "The ground state's bands, in r²SCAN, touch or overlap only slightly, and that functional can close a real gap."]}, "run_times": {"this_property": ["Our DFT code, r²SCAN single point (12 atoms, 54 k-points): 4 s on 4 vCPUs (AMD EPYC 9R45).", "Our DFT code, HSE06 single point with band energies, 3 runs (12 atoms, 108 k-points, bands at 4 k-points): 75 to 94 s each on 16 vCPUs (AMD EPYC), summing to 4.3 min.", "Our DFT code, r²SCAN single point with band energies (12 atoms, 108 k-points, bands at 4 k-points): 5 s on 4 vCPUs (AMD EPYC 9R45).", "Our DFT code, r²SCAN DFPT permittivity and Born charges with their ground state, stopped by an error (12 atoms, 54 k-points): 2.1 min on 16 vCPUs (AMD EPYC).", "Our DFT code, HSE06 DFPT permittivity and Born charges with their ground state (12 atoms, 54 k-points): 6.7 min on 16 vCPUs (Intel Xeon 6975P-C).", "Our DFT code, r²SCAN DFPT Γ-point phonons with their ground state (12 atoms, 54 k-points): 12 min on 16 vCPUs (Intel Xeon).", "pydefect, finite-size charge corrections, 9 runs: 2 to 3 s each on 4 vCPUs (AMD EPYC), summing to 21 s.", "Its runs, timed or not, include those on the perfect crystal, and the semilocal search for the defect's structures."]}}